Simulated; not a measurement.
{"formula": "ScHfCr4", "space_group": "F222", "property": "altermagnetism and spin splitting", "method": {"name": "r²SCAN", "program": "dft", "known_error": "Its classing of a given order agreed with a second analysis for all 137 antiferromagnets in our tests, so it is as sure as the calculated order and structure."}, "notes": ["The values leave out spin–orbit coupling.", "The remaining notes are on the crystal's structure and ground state.", "r²SCAN puts the magnetic metals Cr, Fe and Co too low in energy beside many of their compounds, so one that has been made can seem unstable, most of all where that element is among its competing phases.", "r²SCAN can give a metal moments that are too large, or that the real one lacks, and can choose the wrong order.", "r²SCAN's large moments on Cr made several metals' volumes over 5% too large in our tests."], "caution": "Some of these results are doubtful; see the notes after them.", "values": {"is_altermagnet": false, "largest_spin_moment_within_a_sphere_μB": 2.88, "best_other_order_less_best_altermagnet_meV_per_magnetic_atom": -3.1}, "structure": {"cell": {"a": 7.19, "b": 7.372, "c": 7.771}, "sites": [["Sc", "4a", 0, 0, 0], ["Hf", "4c", 0.25, 0.25, 0.25], ["Cr", "16k", 0.1106, 0.1361, 0.6259]], "relaxed_in": "r²SCAN", "starting_structure": "a calculated one from the Alexandria database"}, "ground_state": {"method": "r²SCAN", "program": "dft", "energy_above_hull_meV_per_atom": 157, "magnetic_order": "antiferromagnetic"}, "notes_on_the_results": {"notes": ["In the calculated order, spins are opposed in all of the Cr–Cr pairs at 2.52 Å and in all at 2.56 Å. The real crystal's pattern can be another.", "It isn't an altermagnet, since a translation takes one spin's atoms to the other's, which makes the two spins' bands the same at every k-point. Of the orders that were searched, the best altermagnet lies within 4 meV per Cr of it, which is too close to rank.", "The remaining notes are on the crystal's structure and ground state.", "The crystal's relaxation began in space group F-43m with 6 atoms in the primitive cell, and didn't keep that symmetry."]}}